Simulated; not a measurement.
{"formula": "Tl2AcNpSe4", "space_group": "P2/m", "property": "relaxed structure and formation energy", "method": {"name": "r²SCAN+rVV10", "program": "dft", "known_error": "On compounds of Pa to Cm in our tests, with or without rVV10, it missed over 50 measured formation enthalpies by 0.07 to 0.08 eV per atom and 147 volumes by 2.2% on average."}, "notes": ["A learned potential took the relaxation's first steps, and DFT finished it. No distortion of lower symmetry was looked for, except any that an order of spins or orbitals brings, so the crystal may be unstable against one.", "The values with spin–orbit coupling rest on a further run, with no atom moved and the spins started along c. All the others leave it out. With Pa to Cm we haven't tested the coupling's effect on the formation energy against measurement, and it can differ much between functionals and between programs.", "The hull is built from a list of measured and predicted phases of these elements, in the same method. Most of those were relaxed by a learned potential and then loosely by DFT, which in a few left the potential's cell as it was.", "In our tests the cohesive energies of Th to Cm missed by up to 1 eV per atom.", "Without spin–orbit coupling, which lowers free atoms of Tl, Pb, Bi and Po, the cohesive energy is too high.", "A label such as Tl1 counts that element's sites, in the structure's order.", "The formation energy is relative to hcp Tl, fcc Ac, α-Np and trigonal Se.", "Our list of phases has no other structure of this formula, so none was compared.", "A partly filled 5f shell has several states in r²SCAN, and a calculation can end in one that is up to 0.1 eV per atom above the lowest, with another gap and another ranking of the magnetic orders.", "The moments on neptunium are the spins alone, without the orbital moment, which opposes the spin and is usually as large or larger. The real moments on neptunium, and their order, may be quite different, or they may vanish.", "Actinium and neptunium have no stable isotopes, so this crystal is radioactive.", "With spin–orbit coupling a gap in r²SCAN+rVV10 is usually too narrow, so it needn't be nearer the real one than the gap without.", "r²SCAN+rVV10 can choose the wrong magnetic order, or give one to a crystal that really has none."], "values": {"formation_energy_eV_per_atom": -1.493, "energy_above_hull_meV_per_atom": 25, "cohesive_energy_eV_per_atom": 4.53, "band_gap_eV": 1.29, "gap_is_direct": false, "least_direct_gap_eV": 1.37, "density_g_per_cm3": 7.71, "volume_Å3_per_atom": 31.99, "magnetic_order": "antiferromagnetic", "kind_of_order_is_decided_in_this_method": true, "net_moment_μB_per_formula_unit": 0.0, "formation_energy_with_spin_orbit_eV_per_atom": -1.429, "band_gap_with_spin_orbit_eV": 1.1, "dimensions_of_bonding": 3, "is_polar": false, "nearest_neighbours_Å": {"Np–Se": 2.96, "Ac–Se": 3.08, "Tl–Se": 3.29}, "neighbours": {"Tl1": "6 Se (4 at 3.39 and 2 at 3.40 Å) [TlSe₆ octahedron, angles 81 to 99°]", "Tl2": "6 Se at 3.29 Å [TlSe₆ octahedron, angles 81 to 99°]", "Ac": "6 Se (4 at 3.08 and 2 at 3.09 Å) [AcSe₆ octahedron, angles 84 to 96°]", "Np": "6 Se (2 at 2.96 and 4 at 2.98 Å) [NpSe₆ octahedron, angles 85 to 95°]", "Se1": "1 Np at 2.96 Å, 2 Ac at 3.08 Å and 3 Tl (2 at 3.29 and 1 at 3.40 Å)", "Se2": "2 Np at 2.98 Å, 1 Ac at 3.09 Å and 3 Tl (1 at 3.29 and 2 at 3.39 Å)"}, "lowest_mixture_of_other_formulas": [{"formula": "TlNpSe2", "space_group": "R-3m", "share_of_atoms": 0.5, "formation_energy_eV_per_atom": -1.367, "structure_is_from": "OQMD"}, {"formula": "TlAc5Se8", "space_group": "I-4", "share_of_atoms": 0.35, "formation_energy_eV_per_atom": -2.203, "structure_is_by_analogy": true}, {"formula": "Tl2Se", "space_group": "P3", "share_of_atoms": 0.15, "formation_energy_eV_per_atom": -0.424, "structure_is_by_analogy": true}], "energy_above_that_mixture_meV_per_atom": 25}, "structure": {"cell": {"a": 7.641, "b": 4.406, "c": 8.014, "beta": 108.48}, "sites": [["Tl", "1a", 0, 0, 0], ["Tl", "1e", 0.5, 0.5, 0], ["Ac", "1f", 0, 0.5, 0.5], ["Np", "1g", 0.5, 0, 0.5], ["Se", "2m", 0.2522, 0, 0.7186], ["Se", "2n", 0.2744, 0.5, 0.2877]], "relaxed_in": "r²SCAN+rVV10", "before_relaxation": {"source": "a calculated one from the Alexandria database", "space_group": "P2/m", "cell": {"a": 7.669, "b": 4.405, "c": 8.121, "beta": 108.2}, "sites": [["Tl", "1a", 0, 0, 0], ["Tl", "1e", 0.5, 0.5, 0], ["Ac", "1f", 0, 0.5, 0.5], ["Np", "1g", 0.5, 0, 0.5], ["Se", "2m", 0.2527, 0, 0.7156], ["Se", "2n", 0.28, 0.5, 0.2936]]}}, "notes_on_the_results": {"notes": ["Through its 6 Se, Tl1 shares edges with 6 Tl, 4 Ac and 2 Np, and corners with 6 Np. Through its 6 Se, Tl2 shares edges with 6 Tl, 2 Ac and 4 Np, and corners with 6 Ac. Through its 6 Se, Ac shares edges with 6 Tl, 2 Ac and 4 Np, and corners with 6 Tl. Through its 6 Se, Np shares edges with 6 Tl, 4 Ac and 2 Np, and corners with 6 Tl.", "Its gap is called direct or indirect in the zone of the magnetic cell, which is twice as large as the crystal's primitive cell and folds its bands. r²SCAN puts the filled 5f levels of neptunium too high and the empty ones too low, so the real gap may be much wider than r²SCAN's."]}, "run_times": {"relaxation_and_ground_state": ["The learned potential PET-OMat, first guess at the structure, which DFT may not use (8 atoms): 7 s on 4 vCPUs (AMD EPYC).", "r²SCAN+rVV10 single point, 10 runs (spin-polarised): from 60 s (8 atoms, 48 k-points, light settings) to 3.2 min (8 atoms, 36 k-points) on 4 vCPUs (Intel Xeon), summing to 15 min.", "r²SCAN+rVV10 single point, 6 runs (spin-polarised, light settings): from 29 s (16 atoms, 24 k-points) to 2.1 min (32 atoms, 12 k-points) on 16 vCPUs, summing to 6.1 min.", "r²SCAN+rVV10 relaxation, 3 runs (spin-polarised): from 1.9 min (8 atoms, 144 k-points, 4 steps) to 4.5 min (16 atoms, 72 k-points, 4 steps) on 16 vCPUs (Intel Xeon), summing to 8.5 min.", "r²SCAN+rVV10 single point with band energies, 5 runs (16 atoms, spin-polarised): from 85 s (16 k-points, bands at 13 k-points) to 2.9 min (72 k-points, bands at 73 k-points) on 16 vCPUs (Intel Xeon), summing to 10 min.", "r²SCAN+rVV10+SOC single point with band energies, 2 runs (16 atoms, 16 k-points): 28 min (bands at 13 k-points) and 1.7 h (with a search for the band edges over many further k-points) on 16 vCPUs (Intel Xeon).", "Together these used 42 vCPU-hours."]}}